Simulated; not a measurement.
{"material": "perovskite BaZrO₃, as a (110) film at 0% biaxial strain", "wanted": "its permittivity, soft modes and gap, as a capacitor's dielectric", "series": ["perovskite BaMO₃, as a (110) film at 0% biaxial strain: M changes", "perovskite BaZrO₃, as a (hkl) film at 0% biaxial strain: the film's plane changes", "perovskite AZrO₃, as a (110) film at 0% biaxial strain: A changes", "perovskite BaZrO₃, as a (110) film under biaxial strain: the strain changes"], "method": "Plane-wave PAW DFT in VASP 6.6.1 (a patched build, r10 and r13), at 0 K and without spin, in a neutral periodic cell, Ba₄Zr₄O₁₂. It has a cutoff of 600 eV, mostly the GW potentials, a correction for Pulay stress, and 16 k-points, moved a quarter of a step off Γ. The learned potential PET-MAD searched for distortions from 34 shaken starts, in 2 orientations, and PBEsol relaxed its lowest 3 minima and went on from the lowest. Each functional relaxed the atoms and the lattice itself, and went on downhill wherever a vibration at Γ was unstable, alone or with a strain, whose stiffness was taken from the learned potential. So only distortions with this cell's period were tried. The film is a bulk cell with no surfaces, which can stretch and shear out of its plane. Its strain is counted from the stress-free cell's lattice in the same functional, made cubic at its own volume, and is positive in tension. Force constants are by central differences: along all 57 directions in PBEsol, and along the soft and polar ones (14 in r²SCAN+rVV10 and 14 in the LDA) in the others, with PBEsol's between the rest. Optical permittivities and Born charges are by perturbation theory, which VASP doesn't have for meta-GGAs. So each permittivity that is labelled r²SCAN+rVV10 has that functional's structure and forces, but PBEsol's optical part and Born charges on that structure. For fields of 1 MV/cm, the atoms are relaxed at fixed strain under the field's forces on their zero-field Born charges, with the symmetry that the field leaves. Gaps are on a finer mesh through Γ. A hybrid's is for the r²SCAN+rVV10 structure, as PBEsol's gap there plus the hybrid's change from it on a coarse mesh. The dielectric-dependent hybrid is PBE0 with its share of exact exchange set to 1 over PBEsol's mean optical permittivity there. In the LDA the force constants and the relaxations in a field have a real-space grid twice as fine as the structure's, since the force on Zr is sensitive to it.", "definitions": "Permittivities are relative and at fixed strain, for one domain with classical ions at 0 K, and have no part from moving walls, hopping defects or carriers. a, b and c are the conventional axes of the ideal perovskite structure, as this cell deforms them. Where it shears them, values along a, b and c are along the three perpendicular directions that lie nearest to them. A mean is a third of the trace. A numerical range is for every force constant being 0.1 eV/Å² stiffer or softer, and a permittivity is given as over a value where a direction that carries a dipole is too flat to resolve. The permittivity between two fields is the change in electric displacement over the change in field, each applied to the relaxed cell. An axis's soft mode is the lowest transverse vibration that gives at least a tenth of the ions' permittivity along it, or else the one that gives most. Where several give about a tenth, a slight change in the forces can change which that is. Even with no strain, a film's plane can split equal vibrations, and so their share. Vibrations within 5 per cm of each other count as one. A negative frequency is an imaginary one. A polar distortion is one that allows a polarisation which the ions on their ideal sites wouldn't, and may be only a dopant's off-centring. Shifts are from the nearest ideal sites, less the anions' mean shift. Their polarisation has no part from the electrons, and includes that of the atoms that move around a dopant or vacancy, which isn't ferroelectricity. Space groups hold within 0.012 Å, and coordinations are Hoppe's effective ones. A cell's framework is the bonds of the cations on Zr's sites, up to 1.3 times each one's mean length. The cell counts as its phase while it keeps most of the ideal framework's bonds, gains few others, and keeps roughly its shape, so it may be tilted, distorted, or rebuilt around a dopant.", "known_errors": ["Against measurements, where the first method is judged by marks that were set beforehand. In these checks alone, a cell with any polar distortion counts as having a 1/ε of 0, since none of the measured crystals is ferroelectric.", "1/ε of zirconates, hafnates, scandates and like perovskites at room temperature, in r²SCAN+rVV10, PBEsol and the LDA: 22 values are off by a mean 10%, 13% and 11%, or with signs −2.5%, −8% and −2.3% (mark 20%). That passes.", "1/ε between undoped oxides or their axes, in r²SCAN+rVV10, PBEsol and the LDA: 20 changes are off by 23%, 24% and 26% of their mean size (mark 50%); the sign is right in 20, 20 and 20 of 20 (mark 80%). That passes. Scored again afterwards, with each polar cell's own permittivity: 20 changes are off by 24%, 26% and 26% of their mean size; the sign is right in 20, 19 and 20 of 20.", "Anatase's soft mode under strain, with no measurement on strained rutile, in r²SCAN+rVV10, PBEsol and the LDA: 3 changes are off by 113%, 121% and 62% of their mean size (mark 50%); the sign is right in 3, 3 and 3 of 3 (mark 100%). That misses.", "The permittivity in a field has no check against measurements for such oxides.", "Undoped oxides' soft modes at room temperature, in r²SCAN+rVV10, PBEsol and the LDA: 11 values are off by a mean 17%, 27% and 15%, or with signs −14%, −27% and −9% (mark 15%). That misses.", "Lattice constants from rutile to RuO₂, IrO₂ and SnO₂, in r²SCAN+rVV10, PBEsol and the LDA: 6 changes are off by 10%, 17% and 16% of their mean size (mark 20%); the sign is right in 6, 6 and 6 of 6 (mark 100%). That passes.", "Undoped oxides' lattice constants at room temperature, in r²SCAN+rVV10, PBEsol and the LDA: 12 values are off by a mean 0.2%, 0.3% and 1.2%, or with signs −0.2%, −0.3% and −1.2% (mark 0.5%). That passes.", "Undoped oxides' optical permittivity, which for the first method is PBEsol's on its structure, in r²SCAN+rVV10, PBEsol and the LDA: 7 values are off by a mean 15%, 16% and 15%, or with signs 15%, 16% and 15% (mark 10%). That misses.", "Undoped oxides' gaps, mostly optical ones, in HSE06, the dielectric-dependent hybrid, r²SCAN+rVV10, PBEsol and the LDA: 18 values are off by a mean 8%, 6%, 29%, 42% and 40%, or with signs −2.6%, 3.0%, −29%, −42% and −40% (mark 10%); 11 changes are off by 38%, 20%, 38%, 48% and 43% of their mean size (mark 50%); the sign is right in 10, 11, 10, 9 and 10 of 11 (mark 80%). That passes.", "A ferroelectric cell's permittivity is that of one frozen domain. So a dopant or strain that makes it more polar can lower it here, and yet raise it at room temperature, by bringing the Curie point nearer. No such permittivity has a check against measurements.", "A finer k-mesh moved a soft mode's force constant by up to 0.1 eV/Å² in rutile, anatase and SrTiO₃, which is about 3% of a permittivity of 100, and 30% of one of 1,000. Equivalent axes can differ by as much. Four cases were repeated whole on finer meshes, which moved their gaps by under 1%.", "In the first 63 repeats in Quantum ESPRESSO, with other potentials, PBEsol's 1/ε differed by a median 3%. Soft crystals differed more: KTaO₃'s permittivity was about 330 here and 2,500 there, and BaO's 109 and 75.", "The learned potential slightly favours polar forms. Of the first 135 cells that were searched again from another seed, two ended lower, by 1 and 4 meV per formula unit. "], "doubts": ["Some of these results are doubtful; see the notes after them."], "static_permittivity_normal_to_the_film": {"r²SCAN+rVV10": 48.7, "PBEsol": 53.9, "LDA": 47.6}, "static_permittivity_along_a_b_c": {"r²SCAN+rVV10": [49.4, 48.2, 49.6], "PBEsol": [55.6, 52.4, 59.7], "LDA": [50.3, 45.9, 53.5]}, "mean_static_permittivity": {"r²SCAN+rVV10": 49.1, "PBEsol": 55.9, "LDA": 49.9}, "optical_permittivity_along_a_b_c": {"PBEsol on the r²SCAN+rVV10 structure": [4.93, 4.94, 4.93], "PBEsol": [4.93, 4.98, 4.93], "LDA": [4.91, 4.97, 4.91]}, "normal to the film": {"static_permittivity's_numerical_range": {"r²SCAN+rVV10": [47.1, 50.4], "PBEsol": [51.9, 56.1], "LDA": [46.0, 49.3]}, "permittivity_between_fields_of_±1_MV_per_cm": {"r²SCAN+rVV10": 50.1, "PBEsol": 54.9, "LDA": 48.1}, "polarisation_gained_in_each_field_uC_per_cm2": {"r²SCAN+rVV10": [4.35, 4.35], "PBEsol": [4.77, 4.77], "LDA": [4.17, 4.17]}, "energy_stored_in_each_field_J_per_cm3": {"r²SCAN+rVV10": [2.16, 2.16], "PBEsol": [2.4, 2.4], "LDA": [2.08, 2.08]}}, "soft_mode_along_a_b_c_per_cm": {"r²SCAN+rVV10": [112, 114, 112], "PBEsol": [104, 112, 102], "LDA": [111, 123, 109]}, "its_share_of_the_ions'_permittivity": {"r²SCAN+rVV10": [0.53, 0.51, 0.53], "PBEsol": [0.57, 0.51, 0.58], "LDA": [0.56, 0.47, 0.58]}, "the_cell's_lowest_and_highest_optical_vibration_per_cm": {"PBEsol": [12, 788]}, "gap_eV": {"r²SCAN+rVV10": 3.74, "PBEsol": 3.25, "LDA": 3.28, "HSE06": 4.75, "dielectric-dependent hybrid": 5.07}, "dielectric-dependent_hybrid's_share_of_exact_exchange": 0.203, "space_group": {"r²SCAN+rVV10": "C2/c", "PBEsol": "P-1", "LDA": "C2/m"}, "a_b_c_A": {"r²SCAN+rVV10": [4.192, 4.196, 4.194], "PBEsol": [4.17, 4.189, 4.178], "LDA": [4.135, 4.161, 4.146]}, "angles_deg": {"r²SCAN+rVV10": [90.0, 90.0, 90.0], "PBEsol": [90.0, 90.0, 90.0], "LDA": [90.0, 90.0, 89.9]}, "volume_per_formula_unit_A3": {"r²SCAN+rVV10": 73.78, "PBEsol": 72.98, "LDA": 71.33}, "mean_polar_shift_of_Zr_along_a_b_c_A": {"r²SCAN+rVV10": [0.0, 0.0, 0.0], "PBEsol": [0.0, 0.0, 0.0], "LDA": [0.0, 0.0, 0.0]}, "mean_angle_at_the_anions_that_join_octahedra_deg": {"r²SCAN+rVV10": 176.7, "PBEsol": 172.7, "LDA": 171.7}, "as_a_film": {"normal_along_a_b_c": [0.71, 0.71, 0.0], "mean_stress_in_the_plane_GPa": {"r²SCAN+rVV10": 0.0, "PBEsol": 0.1, "LDA": 0.2}, "energy_over_the_stress-free_cell_meV_per_formula_unit": {"r²SCAN+rVV10": 0.1, "PBEsol": 0.2, "LDA": 0.4}}, "what_explains_them_in_r²SCAN+rVV10": {"by_element": {"Ba": {"mean_bond_A": 2.961, "shortest_bond_A": 2.901, "coordination": 11.9, "largest_shift_A": 0.0, "mean_PBEsol_born_charge_along_a_b_c_e": [2.74, 2.76, 2.74]}, "Zr": {"mean_bond_A": 2.098, "shortest_bond_A": 2.098, "coordination": 6.0, "largest_shift_A": 0.0, "mean_PBEsol_born_charge_along_a_b_c_e": [6.11, 6.11, 6.1]}, "O": {"largest_shift_A": 0.09, "mean_PBEsol_born_charge_along_a_b_c_e": [-2.95, -2.96, -2.95]}}, "framework's_bonds": {"ideal": 24, "lost": 0, "new": 0}, "valence_edge": {"over_the_mean_potential_at_the_oxygen_cores_eV": 121.68, "elements'_shares": {"O": 0.99}}, "conduction_edge": {"over_the_mean_potential_at_the_oxygen_cores_eV": 125.42, "elements'_shares": {"Zr": 0.89, "Ba": 0.07}}}, "changes": {"from": "perovskite BaZrO₃, stress-free", "1000 over the mean static permittivity": {"r²SCAN+rVV10": -0.2, "PBEsol": -0.1, "LDA": -0.5, "methods_agree_on_the_sign": "too close to tell"}, "the gap, in eV": {"r²SCAN+rVV10": 0.0, "PBEsol": 0.0, "LDA": 0.0, "HSE06": 0.0, "dielectric-dependent hybrid": 0.0, "methods_agree_on_the_sign": "too close to tell"}}, "r²SCAN+rVV10_structure": {"cell_A": [[4.192, 0.002, -4.194], [4.192, 0.002, 4.194], [0.003, -8.393, 0.0]], "fractional_positions": {"Ba": "0.0000 0.0000 0.5000; 0.0000 0.0000 0.0000; 0.5000 0.5000 0.5000; 0.5000 0.5000 0.0000", "Zr": "0.0000 0.5000 0.7500; 0.0000 0.5000 0.2500; 0.5000 0.0000 0.7500; 0.5000 0.0000 0.2500", "O": "0.0001 0.5011 0.5000; 0.9999 0.4989 0.0000; 0.2605 0.2605 0.7495; 0.4999 0.9989 0.5000; 0.2395 0.2395 0.2505; 0.5001 0.0011 0.0000; 0.2395 0.7605 0.7506; 0.2605 0.7395 0.2494; 0.7605 0.2395 0.7494; 0.7395 0.7395 0.7505; 0.7395 0.2605 0.2506; 0.7605 0.7605 0.2495"}}, "notes_on_the_results": {"doubts": ["In r²SCAN+rVV10, PBEsol and the LDA a vibration is so flat that the space group, and the directions of any tilts or polarisation, aren't settled."]}, "run_times": ["a search with the learned potential PET-MAD, 2 runs (20 atoms): 70 to 81 s each on 16 vCPUs (Intel Xeon).", "PBEsol relaxation in VASP, 9 runs (20 atoms): 95 to 1,376 s each on 16 vCPUs (AMD EPYC, Intel Xeon).", "PBEsol forces on displaced atoms in VASP, 4 runs (20 atoms): 701 to 1,087 s each on 16 vCPUs (AMD EPYC).", "r²SCAN+rVV10 relaxation in VASP, 4 runs (20 atoms): 693 to 1,271 s each on 16 vCPUs (AMD EPYC, Intel Xeon).", "PBEsol permittivity and Born charges by perturbation theory in VASP, 3 runs (20 atoms): 783 to 887 s each on 16 vCPUs (AMD EPYC).", "r²SCAN+rVV10 forces on displaced atoms in VASP, 5 runs (20 atoms): 707 to 1,099 s each on 16 vCPUs (AMD EPYC).", "r²SCAN+rVV10 relaxation under constant forces in VASP, 3 runs (20 atoms): 667 to 1,392 s each on 16 vCPUs (AMD EPYC).", "r²SCAN+rVV10 levels on a fine mesh in VASP (20 atoms): 358 s on 16 vCPUs (AMD EPYC).", "PBEsol relaxation under constant forces in VASP (20 atoms): 451 s on 16 vCPUs (AMD EPYC).", "PBEsol levels on a fine mesh in VASP, 3 runs (20 atoms): 144 to 164 s each on 16 vCPUs (AMD EPYC, Intel Xeon).", "LDA relaxation in VASP, 2 runs (20 atoms): 296 to 403 s each on 16 vCPUs (AMD EPYC).", "LDA forces on displaced atoms in VASP, 3 runs (20 atoms): 508 to 858 s each on 16 vCPUs (AMD EPYC).", "LDA permittivity and Born charges by perturbation theory in VASP (20 atoms): 719 s on 16 vCPUs (AMD EPYC).", "LDA relaxation under constant forces in VASP (20 atoms): 554 s on 16 vCPUs (AMD EPYC).", "LDA levels on a fine mesh in VASP (20 atoms): 192 s on 16 vCPUs (AMD EPYC).", "HSE06 single point in VASP, 2 runs (20 atoms): 317 to 388 s each on 32 vCPUs (AMD EPYC).", "dielectric-dependent hybrid single point in VASP (20 atoms): 341 s on 32 vCPUs (Intel Xeon)."]}